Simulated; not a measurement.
{"formula": "MgAl8", "space_group": "I4/mmm", "property": "relaxed structure and formation energy", "method": {"name": "r²SCAN", "program": "dft", "known_error": "On alloys and other crystals with few anions or none in our tests, it missed measured formation enthalpies by 0.05 eV per atom and volumes by 1.5% on average. Its competing phases and elements may have used any of our builds. Put on one zero, their energies agreed within 0.13 meV per atom in nine of ten, but about one magnetic run in fifty ended in another state."}, "notes": ["A learned potential took the relaxation's first steps, and DFT finished it. No distortion of lower symmetry was looked for, except any that an order of spins or orbitals brings, so the crystal may be unstable against one.", "The hull is built from a list of measured and predicted phases of these elements, in the same method. Most of those were relaxed by a learned potential and then loosely by DFT, which in a few left the potential's cell as it was.", "The states at the Fermi level are averaged over about 0.1 eV.", "A label such as Al1 counts that element's sites, in the structure's order.", "The formation energy is relative to hcp Mg and fcc Al.", "Our list of phases has no other structure of this formula, so none was compared."], "structure": {"cell": {"a": 8.591, "c": 4.031}, "sites": [["Mg", "2a", 0, 0, 0], ["Al", "8h", 0.3305, 0.3305, 0], ["Al", "8i", 0.3355, 0, 0]], "relaxed_in": "r²SCAN", "before_relaxation": {"source": "a calculated one from the Alexandria database", "space_group": "I4/mmm", "cell": {"a": 8.652, "c": 4.112}, "sites": [["Mg", "2a", 0, 0, 0], ["Al", "8h", 0.331, 0.331, 0], ["Al", "8i", 0.3354, 0, 0]]}}, "values": {"formation_energy_eV_per_atom": 0.019, "energy_above_hull_meV_per_atom": 24, "cohesive_energy_eV_per_atom": 3.36, "band_gap_eV": 0.0, "states_at_fermi_level_per_eV_per_atom": 0.35, "unenhanced_sommerfeld_coefficient_mJ_per_K2_per_mol_of_atoms": 0.82, "density_g_per_cm3": 2.68, "volume_Å3_per_atom": 16.53, "magnetic_order": "none", "dimensions_of_bonding": 3, "is_polar": false, "nearest_neighbours_Å": {"Al–Al": 2.81, "Mg–Al": 2.88}, "neighbours": {"Mg": "12 Al at 2.88 Å [cuboctahedron]", "Al1": "10 Al at 2.81 to 2.91 Å and 2 Mg at 2.88 Å [cuboctahedron]", "Al2": "11 Al (1 at 2.83, 6 at 2.84 and 4 at 2.87 Å) and 1 Mg at 2.88 Å [cuboctahedron]"}, "lowest_mixture_of_other_formulas": [{"formula": "Al", "share_of_atoms": 0.667}, {"formula": "MgAl2", "space_group": "P6_3/mmc", "share_of_atoms": 0.333, "formation_energy_eV_per_atom": -0.012, "structure_is_from": "the Materials Project"}], "energy_above_that_mixture_meV_per_atom": 24}, "notes_on_the_results": {"notes": ["The relaxed crystal is itself among the listed phases, one from Alexandria.", "No moments survive from a start with parallel spins."]}, "run_times": {"relaxation_and_ground_state": ["The learned potential PET-MAD, first guess at the structure, which DFT may not use (9 atoms): 15 s on 4 vCPUs (AMD EPYC).", "r²SCAN single point, 4 runs (9 atoms): from 4 s (192 k-points, light settings) to 10 s (648 k-points) on 4 vCPUs (AMD EPYC), summing to 27 s.", "r²SCAN relaxation, 2 runs (9 atoms): 7 s (648 k-points, 9 steps) and 9 s (320 k-points, 10 steps) on 16 vCPUs (AMD EPYC).", "r²SCAN single point with band energies (9 atoms, 320 k-points, bands at 150 k-points): 5 s on 16 vCPUs (AMD EPYC).", "Together these used 8.4 vCPU-minutes."]}}